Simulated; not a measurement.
{"material": "amorphous AlLuO₃ on GaSb", "family": "amorphous insulators on silicon, germanium and other cubic channels", "design": {"channel": "GaSb", "host": "Al", "guest": "Lu", "share": 0.5, "nitrogen": 0}, "what": "one periodic stack of amorphous AlLuO₃ and GaSb(001), with two interfaces", "formula": "Al33Ga48Lu33O111Sb40", "method": "A stack is periodic, with two abrupt interfaces on GaSb(001), and has no native oxide, interlayer, hydrogen or fixed charge. Both of the channel's faces end in Ga. The insulator has just enough extra anions to take the electrons of the faces' cut bonds. The insulator was melted and quenched between the faces by the learned potential PET-MAD, with every mass set to 25 u, under restraints that keep the channel whole, its back bonds free of anions, the anions apart and the film unpolarised. Then r²SCAN relaxed it for up to about eight steps at one k-point, with the channel's inner planes held, and lined up the two sides by the potentials at their atoms. The insulator's edges are medians over 6 cells of the glass alone, which PET-MAD quenched and r²SCAN relaxed. They are from PBE0 with 1/ε∞ of exact exchange, in one snapshot of PET-MAD's zero-point and 300 K vibrations. The channel's edges are HSE06's at r²SCAN's lattice, with the valence edge raised as spin–orbit coupling raises r²SCAN's. The code is our DFT code, but for the channel's lattice and spin–orbit shift and the glass's ε∞, which are VASP's.", "check_against_measurements": {"summary": "This method failed its check, against internal photoemission from one group on 12 channels and photoemission from seven groups on silicon. Between channels, a change in the insulator's conduction edge over the channel's valence edge was 0.68 eV off (root mean square), where 0.5 was allowed and predicting no change gives 0.70. A change of insulator was 0.69 eV off for electrons, against 0.64, and 0.87 for holes, against 0.92. Without silica, both were about twice as far off as predicting no change. Against internal photoemission, the conduction edges of insulators other than silica lay 0.5 eV too low on silicon, on average, and 0.5 eV too high on germanium. Barriers for holes were 0.7 eV too high on average, and Al₂O₃'s and HfO₂'s on silicon 0.9 to 2.3 eV too high. Nine of the alloy channels weren't compared, SiGe among them. The channel's gap, which the barrier for electrons subtracts, is unchecked, as are the density, the permittivity and the bonds.", "properties": {}}, "caveats": ["The potential feels no long-range field, and it sets where the ions near the interface end up, and so the interface's dipole. Melting eight pairs again in r²SCAN moved their mean barriers by up to 0.7 eV, and the standard errors leave that out.", "A stack has a gap if r²SCAN gives it over 0.3 eV at its one k-point. The others are averaged in, and the mean is unsound if they are the majority.", "By our own rule, a cell is partly crystallised if its cations' strongest Bragg peak is over half a perfect crystal's. Glassy ones have 0.15 to 0.4 of it, and some lie between.", "The hybrid's gaps of these glasses can miss those of real films by about 2 eV either way. Silica's is 9.9 eV against a measured 8.9 (Afanas'ev and Stesmans, 2000)."], "against_photoemission": "This very pair wasn't compared. In the check's Al₂O₃ on GaSb, the insulator's conduction edge over the channel's valence edge is within 0.1 eV of one group's measured value, and the barrier for holes is 1.14 eV above what follows from that group's gap of the insulator. This design may miss by another amount.", "this_stack": {"electron_barrier_ev": 2.229, "hole_barrier_ev": 3.652, "r2scan_gap_at_one_k_point_ev": 0.938}, "mean_of_all_stacks": {"electron_barrier_ev": 2.304, "hole_barrier_ev": 3.576, "percent_with_a_gap": 90.0}, "partly_crystallised": false, "strongest_bragg_peak_of_the_cations": 0.155, "mean_atom_of_the_channel_faces": {"bonds_to_insulator_anions": 2.0, "bonds_to_insulator_cations": 0.188, "bonds_along_the_face": 0.0, "share_with_under_four_bonds": 0.125}, "largest_force_left_ev_angstrom": 0.12, "quench_ps": 13.8, "structure_from_learned_potential": {"lattice_angstrom": [[12.272, 0.0, 0.0], [0.0, 12.272, 0.0], [0.0, 0.0, 33.066]], "sites_fractional": [["Ga", 0.0354, 0.0771, 0.4793], ["Ga", 0.2477, 0.2746, 0.4669], ["Ga", 0.017, 0.5241, 0.4491], ["Ga", 0.2739, 0.7893, 0.4547], ["Ga", 0.4811, 0.9794, 0.4699], ["Ga", 0.7403, 0.2354, 0.4834], ["Ga", 0.5012, 0.5266, 0.4633], ["Ga", 0.714, 0.7202, 0.4661], ["Sb", 0.142, 0.3876, 0.4117], ["Sb", 0.3738, 0.1306, 0.4246], ["Sb", 0.1128, 0.8934, 0.4205], ["Sb", 0.3775, 0.6352, 0.4135], ["Sb", 0.6237, 0.3686, 0.4276], ["Sb", 0.8782, 0.1359, 0.426], ["Sb", 0.6277, 0.8807, 0.422], ["Sb", 0.8617, 0.6336, 0.4124], ["Ga", 0.0012, 0.2535, 0.3729], ["Ga", 0.2488, 0.0005, 0.3734], ["Ga", 0.0053, 0.7587, 0.3718], ["Ga", 0.2611, 0.5102, 0.367], ["Ga", 0.5016, 0.2498, 0.3754], ["Ga", 0.7581, 0.004, 0.3746], ["Ga", 0.5081, 0.7584, 0.3706], ["Ga", 0.7441, 0.4918, 0.3728], ["Sb", 0.125, 0.125, 0.3247], ["Sb", 0.375, 0.375, 0.3247], ["Sb", 0.125, 0.625, 0.3247], ["Sb", 0.375, 0.875, 0.3247], ["Sb", 0.625, 0.125, 0.3247], ["Sb", 0.875, 0.375, 0.3247], ["Sb", 0.625, 0.625, 0.3247], ["Sb", 0.875, 0.875, 0.3247], ["Ga", 0.0, 0.0, 0.2783], ["Ga", 0.25, 0.25, 0.2783], ["Ga", 0.0, 0.5, 0.2783], ["Ga", 0.25, 0.75, 0.2783], ["Ga", 0.5, 0.0, 0.2783], ["Ga", 0.75, 0.25, 0.2783], ["Ga", 0.5, 0.5, 0.2783], ["Ga", 0.75, 0.75, 0.2783], ["Sb", 0.125, 0.375, 0.232], ["Sb", 0.375, 0.125, 0.232], ["Sb", 0.125, 0.875, 0.232], ["Sb", 0.375, 0.625, 0.232], ["Sb", 0.625, 0.375, 0.232], ["Sb", 0.875, 0.125, 0.232], ["Sb", 0.625, 0.875, 0.232], ["Sb", 0.875, 0.625, 0.232], ["Ga", 0.0, 0.25, 0.1856], ["Ga", 0.25, 0.0, 0.1856], ["Ga", 0.0, 0.75, 0.1856], ["Ga", 0.25, 0.5, 0.1856], ["Ga", 0.5, 0.25, 0.1856], ["Ga", 0.75, 0.0, 0.1856], ["Ga", 0.5, 0.75, 0.1856], ["Ga", 0.75, 0.5, 0.1856], ["Sb", 0.125, 0.125, 0.1392], ["Sb", 0.375, 0.375, 0.1392], ["Sb", 0.125, 0.625, 0.1392], ["Sb", 0.375, 0.875, 0.1392], ["Sb", 0.625, 0.125, 0.1392], ["Sb", 0.875, 0.375, 0.1392], ["Sb", 0.625, 0.625, 0.1392], ["Sb", 0.875, 0.875, 0.1392], ["Ga", 0.004, 0.9963, 0.0888], ["Ga", 0.2521, 0.2468, 0.0937], ["Ga", 0.9883, 0.5121, 0.0958], ["Ga", 0.2438, 0.7549, 0.0909], ["Ga", 0.5015, 0.9965, 0.0919], ["Ga", 0.7475, 0.2506, 0.0921], ["Ga", 0.5001, 0.4974, 0.0965], ["Ga", 0.754, 0.7482, 0.0908], ["Sb", 0.1174, 0.3824, 0.0572], ["Sb", 0.3694, 0.1159, 0.0476], ["Sb", 0.1281, 0.8666, 0.0342], ["Sb", 0.3724, 0.6146, 0.0514], ["Sb", 0.5903, 0.3538, 0.0504], ["Sb", 0.8801, 0.1334, 0.0458], ["Sb", 0.6252, 0.8667, 0.0434], ["Sb", 0.8583, 0.6035, 0.0412], ["Ga", 0.0115, 0.2708, 0.0039], ["Ga", 0.2921, 0.9843, 0.9922], ["Ga", 0.0087, 0.7033, 0.9962], ["Ga", 0.2372, 0.4927, 0.0083], ["Ga", 0.4788, 0.2262, 0.9902], ["Ga", 0.7209, 0.0334, 0.0063], ["Ga", 0.5304, 0.6944, 0.0078], ["Ga", 0.6986, 0.4701, 0.0009], ["O", 0.9898, 0.0718, 0.6555], ["O", 0.1935, 0.9899, 0.6749], ["Al", 0.4051, 0.8265, 0.9349], ["O", 0.8653, 0.7727, 0.7438], ["Lu", 0.0399, 0.559, 0.6005], ["O", 0.5239, 0.8757, 0.6464], ["O", 0.1997, 0.4913, 0.9566], ["O", 0.1911, 0.276, 0.9161], ["O", 0.0974, 0.2641, 0.5852], ["O", 0.435, 0.5848, 0.6481], ["O", 0.8293, 0.6531, 0.8164], ["O", 0.751, 0.5356, 0.5581], ["O", 0.0565, 0.8147, 0.8808], ["Al", 0.9559, 0.0813, 0.7072], ["Lu", 0.5294, 0.434, 0.6468], ["O", 0.5377, 0.2739, 0.7748], ["O", 0.0099, 0.6494, 0.9442], ["O", 0.3059, 0.177, 0.5904], ["O", 0.6231, 0.1527, 0.0024], ["O", 0.8098, 0.2905, 0.5295], ["Lu", 0.5174, 0.7993, 0.8329], ["Al", 0.8551, 0.0751, 0.9117], ["O", 0.8861, 0.6993, 0.6019], ["Lu", 0.3029, 0.7948, 0.7702], ["Lu", 0.7828, 0.4812, 0.6872], ["O", 0.8935, 0.2115, 0.6992], ["O", 0.797, 0.7378, 0.5123], ["O", 0.2734, 0.8215, 0.9111], ["Al", 0.0509, 0.9168, 0.5514], ["O", 0.4427, 0.1307, 0.8179], ["O", 0.8592, 0.2249, 0.6052], ["Lu", 0.3777, 0.3167, 0.8075], ["Al", 0.5989, 0.0537, 0.5502], ["O", 0.1175, 0.9798, 0.5109], ["O", 0.1113, 0.6048, 0.7815], ["Lu", 0.8424, 0.2952, 0.8462], ["Al", 0.0588, 0.5051, 0.6847], ["O", 0.6701, 0.0787, 0.786], ["Al", 0.8678, 0.5236, 0.8389], ["O", 0.4982, 0.7902, 0.8962], ["Al", 0.755, 0.7319, 0.8521], ["O", 0.6723, 0.5832, 0.6494], ["Al", 0.6204, 0.5027, 0.8486], ["O", 0.2106, 0.6503, 0.6163], ["Lu", 0.9255, 0.3247, 0.754], ["Lu", 0.608, 0.0221, 0.6407], ["O", 0.6951, 0.9806, 0.5823], ["O", 0.3399, 0.6356, 0.7489], ["O", 0.5899, 0.4228, 0.5862], ["Al", 0.342, 0.596, 0.6078], ["Al", 0.1371, 0.2316, 0.8712], ["O", 0.2589, 0.0495, 0.7691], ["O", 0.7545, 0.3329, 0.7352], ["O", 0.9357, 0.4269, 0.807], ["O", 0.9123, 0.9372, 0.5585], ["O", 0.5368, 0.6818, 0.7846], ["O", 0.323, 0.8881, 0.7189], ["Al", 0.1761, 0.7842, 0.6057], ["O", 0.7111, 0.563, 0.7371], ["Lu", 0.3187, 0.4054, 0.9131], ["O", 0.8539, 0.4927, 0.626], ["O", 0.0959, 0.7736, 0.5592], ["Lu", 0.5741, 0.5667, 0.5501], ["O", 0.0107, 0.6324, 0.6658], ["Al", 0.9769, 0.7038, 0.8963], ["O", 0.3513, 0.2824, 0.9666], ["O", 0.5375, 0.3915, 0.7084], ["O", 0.5012, 0.9696, 0.528], ["O", 0.1269, 0.0918, 0.8585], ["Lu", 0.0539, 0.4673, 0.9154], ["O", 0.7357, 0.449, 0.8245], ["O", 0.1908, 0.4975, 0.8756], ["O", 0.444, 0.7106, 0.9639], ["O", 0.1373, 0.8479, 0.7579], ["Lu", 0.1164, 0.4361, 0.8198], ["O", 0.9638, 0.4696, 0.5561], ["O", 0.8553, 0.438, 0.8907], ["Al", 0.2304, 0.1998, 0.9583], ["O", 0.1871, 0.547, 0.5426], ["O", 0.2926, 0.4733, 0.7937], ["O", 0.9118, 0.1829, 0.8004], ["O", 0.948, 0.4386, 0.7061], ["O", 0.6633, 0.7074, 0.5875], ["Al", 0.1428, 0.669, 0.5218], ["O", 0.9856, 0.5855, 0.8665], ["Al", 0.853, 0.348, 0.9318], ["Al", 0.579, 0.173, 0.81], ["O", 0.4455, 0.0842, 0.6569], ["Lu", 0.9884, 0.3197, 0.5257], ["Lu", 0.1711, 0.1357, 0.552], ["O", 0.8217, 0.0121, 0.8657], ["O", 0.034, 0.6337, 0.4906], ["O", 0.3206, 0.281, 0.741], ["O", 0.6483, 0.6391, 0.866], ["Al", 0.927, 0.9023, 0.8715], ["Lu", 0.8749, 0.5653, 0.5143], ["Lu", 0.7861, 0.8239, 0.5669], ["Lu", 0.8367, 0.1054, 0.5604], ["O", 0.2975, 0.8594, 0.6008], ["O", 0.0984, 0.3009, 0.7602], ["O", 0.1789, 0.4732, 0.7141], ["Al", 0.627, 0.0278, 0.7382], ["O", 0.4309, 0.5084, 0.5133], ["O", 0.4134, 0.9279, 0.9709], ["Lu", 0.0027, 0.7578, 0.7821], ["O", 0.4171, 0.2957, 0.6461], ["Lu", 0.5519, 0.7089, 0.6363], ["Lu", 0.2411, 0.3266, 0.6202], ["O", 0.9313, 0.4277, 0.4787], ["O", 0.9766, 0.1391, 0.5286], ["Lu", 0.8343, 0.0238, 0.8006], ["O", 0.5103, 0.4838, 0.8123], ["Al", 0.4198, 0.5914, 0.7934], ["O", 0.8511, 0.7778, 0.8881], ["Al", 0.7482, 0.2403, 0.6939], ["Al", 0.0891, 0.9814, 0.6403], ["Al", 0.5533, 0.3047, 0.888], ["O", 0.6897, 0.1175, 0.5169], ["O", 0.3878, 0.8657, 0.4775], ["O", 0.1302, 0.1978, 0.4883], ["O", 0.2106, 0.2761, 0.8278], ["Al", 0.9485, 0.754, 0.6481], ["O", 0.4875, 0.0608, 0.74], ["O", 0.9711, 0.3618, 0.9606], ["O", 0.4188, 0.3193, 0.8712], ["O", 0.4144, 0.9027, 0.8008], ["O", 0.8456, 0.8416, 0.664], ["O", 0.664, 0.1202, 0.6952], ["Lu", 0.1491, 0.9606, 0.9024], ["O", 0.7583, 0.0771, 0.9519], ["O", 0.843, 0.22, 0.9067], ["O", 0.5908, 0.4439, 0.8953], ["O", 0.6429, 0.2409, 0.8515], ["O", 0.7101, 0.3348, 0.6557], ["O", 0.1631, 0.2636, 0.6744], ["Lu", 0.4634, 0.2314, 0.7124], ["Al", 0.814, 0.8772, 0.7133], ["Al", 0.3055, 0.4636, 0.5358], ["O", 0.6731, 0.8924, 0.7265], ["Al", 0.1888, 0.9682, 0.7297], ["O", 0.548, 0.1327, 0.5909], ["O", 0.2723, 0.3364, 0.5164], ["Al", 0.4287, 0.1764, 0.616], ["O", 0.7437, 0.3429, 0.9657], ["Lu", 0.7038, 0.714, 0.7658], ["Lu", 0.999, 0.2567, 0.6419], ["O", 0.8583, 0.0031, 0.732], ["O", 0.5604, 0.2376, 0.9357], ["O", 0.0669, 0.8352, 0.6369], ["O", 0.3893, 0.563, 0.9047], ["O", 0.3326, 0.46, 0.5896], ["O", 0.4385, 0.6798, 0.5769], ["O", 0.6128, 0.6161, 0.4865], ["Lu", 0.6242, 0.4258, 0.762], ["Lu", 0.1245, 0.142, 0.792], ["O", 0.2376, 0.0579, 0.9461], ["O", 0.2596, 0.7384, 0.5082], ["O", 0.1164, 0.9999, 0.5889], ["O", 0.0284, 0.3254, 0.8672], ["O", 0.6893, 0.8259, 0.8211], ["Al", 0.2262, 0.5528, 0.7556], ["Al", 0.3986, 0.0346, 0.7819], ["Lu", 0.2702, 0.6616, 0.8808], ["Lu", 0.3577, 0.9345, 0.6605], ["Lu", 0.5419, 0.6208, 0.9202], ["Al", 0.7689, 0.6035, 0.6069], ["O", 0.9735, 0.9902, 0.9149], ["O", 0.9447, 0.8939, 0.8177], ["O", 0.6208, 0.5874, 0.9795], ["O", 0.0697, 0.0615, 0.7375], ["Al", 0.1952, 0.3223, 0.7211], ["O", 0.0897, 0.4356, 0.6382], ["Lu", 0.7603, 0.3707, 0.59], ["O", 0.3558, 0.6896, 0.8275], ["Al", 0.6858, 0.2063, 0.958], ["Lu", 0.383, 0.8248, 0.5434], ["O", 0.1314, 0.1924, 0.9946]]}, "structure_after_r2scan": {"lattice_angstrom": [[12.272, 0.0, 0.0], [0.0, 12.272, 0.0], [0.0, 0.0, 33.066]], "sites_fractional": [["Ga", 0.033, 0.0777, 0.4771], ["Ga", 0.2476, 0.2717, 0.465], ["Ga", 0.0158, 0.5253, 0.4468], ["Ga", 0.2708, 0.7905, 0.4534], ["Ga", 0.4805, 0.9781, 0.4676], ["Ga", 0.7388, 0.2358, 0.4815], ["Ga", 0.5025, 0.5272, 0.4602], ["Ga", 0.7157, 0.7197, 0.4634], ["Sb", 0.1433, 0.3897, 0.4111], ["Sb", 0.3731, 0.129, 0.4235], ["Sb", 0.1095, 0.8934, 0.4197], ["Sb", 0.376, 0.638, 0.4126], ["Sb", 0.6218, 0.3677, 0.4265], ["Sb", 0.8771, 0.1391, 0.425], ["Sb", 0.6289, 0.8813, 0.421], ["Sb", 0.8619, 0.6343, 0.4099], ["Ga", 0.0019, 0.2552, 0.3727], ["Ga", 0.2479, 0.9996, 0.373], ["Ga", 0.0061, 0.7592, 0.3706], ["Ga", 0.2623, 0.5115, 0.3662], ["Ga", 0.5002, 0.2487, 0.3745], ["Ga", 0.7596, 0.0059, 0.3742], ["Ga", 0.5088, 0.7596, 0.3702], ["Ga", 0.7431, 0.49, 0.3722], ["Sb", 0.125, 0.125, 0.3247], ["Sb", 0.375, 0.375, 0.3247], ["Sb", 0.125, 0.625, 0.3247], ["Sb", 0.375, 0.875, 0.3247], ["Sb", 0.625, 0.125, 0.3247], ["Sb", 0.875, 0.375, 0.3247], ["Sb", 0.625, 0.625, 0.3247], ["Sb", 0.875, 0.875, 0.3247], ["Ga", 0.0, 0.0, 0.2783], ["Ga", 0.25, 0.25, 0.2783], ["Ga", 0.0, 0.5, 0.2783], ["Ga", 0.25, 0.75, 0.2783], ["Ga", 0.5, 0.0, 0.2783], ["Ga", 0.75, 0.25, 0.2783], ["Ga", 0.5, 0.5, 0.2783], ["Ga", 0.75, 0.75, 0.2783], ["Sb", 0.125, 0.375, 0.232], ["Sb", 0.375, 0.125, 0.232], ["Sb", 0.125, 0.875, 0.232], ["Sb", 0.375, 0.625, 0.232], ["Sb", 0.625, 0.375, 0.232], ["Sb", 0.875, 0.125, 0.232], ["Sb", 0.625, 0.875, 0.232], ["Sb", 0.875, 0.625, 0.232], ["Ga", 0.0, 0.25, 0.1856], ["Ga", 0.25, 0.0, 0.1856], ["Ga", 0.0, 0.75, 0.1856], ["Ga", 0.25, 0.5, 0.1856], ["Ga", 0.5, 0.25, 0.1856], ["Ga", 0.75, 0.0, 0.1856], ["Ga", 0.5, 0.75, 0.1856], ["Ga", 0.75, 0.5, 0.1856], ["Sb", 0.125, 0.125, 0.1392], ["Sb", 0.375, 0.375, 0.1392], ["Sb", 0.125, 0.625, 0.1392], ["Sb", 0.375, 0.875, 0.1392], ["Sb", 0.625, 0.125, 0.1392], ["Sb", 0.875, 0.375, 0.1392], ["Sb", 0.625, 0.625, 0.1392], ["Sb", 0.875, 0.875, 0.1392], ["Ga", 0.0035, 0.9971, 0.0884], ["Ga", 0.2538, 0.2451, 0.0934], ["Ga", 0.9892, 0.5116, 0.0952], ["Ga", 0.2437, 0.7545, 0.0905], ["Ga", 0.5017, 0.9955, 0.0914], ["Ga", 0.7475, 0.251, 0.0917], ["Ga", 0.4993, 0.4968, 0.0962], ["Ga", 0.7538, 0.7495, 0.09], ["Sb", 0.1188, 0.3813, 0.0567], ["Sb", 0.3742, 0.1183, 0.0459], ["Sb", 0.1302, 0.8682, 0.0329], ["Sb", 0.3729, 0.6148, 0.0507], ["Sb", 0.591, 0.3543, 0.0496], ["Sb", 0.8806, 0.1357, 0.0444], ["Sb", 0.6247, 0.8674, 0.0421], ["Sb", 0.8588, 0.6033, 0.04], ["Ga", 0.015, 0.2724, 0.0023], ["Ga", 0.2936, 0.9834, 0.9913], ["Ga", 0.0071, 0.7053, 0.9944], ["Ga", 0.2367, 0.494, 0.0078], ["Ga", 0.4874, 0.2271, 0.9874], ["Ga", 0.7198, 0.0356, 0.0054], ["Ga", 0.5296, 0.6948, 0.0069], ["Ga", 0.701, 0.4733, 0.0011], ["O", 0.9887, 0.0713, 0.653], ["O", 0.1915, 0.9894, 0.6727], ["Al", 0.4065, 0.8263, 0.9339], ["O", 0.8647, 0.7749, 0.7414], ["Lu", 0.0285, 0.5579, 0.5995], ["O", 0.5216, 0.8753, 0.6432], ["O", 0.2007, 0.4888, 0.9559], ["O", 0.1962, 0.2734, 0.9138], ["O", 0.0958, 0.2644, 0.5825], ["O", 0.4308, 0.5832, 0.6445], ["O", 0.8311, 0.6547, 0.8143], ["O", 0.7502, 0.536, 0.5559], ["O", 0.0569, 0.8171, 0.8786], ["Al", 0.9547, 0.082, 0.7047], ["Lu", 0.5274, 0.4344, 0.6441], ["O", 0.5362, 0.2746, 0.7721], ["O", 0.0105, 0.6511, 0.9424], ["O", 0.3038, 0.1751, 0.5883], ["O", 0.6283, 0.1578, 0.9984], ["O", 0.8065, 0.2933, 0.5271], ["Lu", 0.5165, 0.801, 0.8314], ["Al", 0.8543, 0.0741, 0.9111], ["O", 0.8833, 0.7008, 0.6004], ["Lu", 0.3002, 0.7947, 0.7685], ["Lu", 0.7819, 0.4826, 0.6849], ["O", 0.8932, 0.2127, 0.697], ["O", 0.7969, 0.7373, 0.5098], ["O", 0.2748, 0.8203, 0.9101], ["Al", 0.0511, 0.9162, 0.5485], ["O", 0.4412, 0.1315, 0.8153], ["O", 0.858, 0.2247, 0.6026], ["Lu", 0.3756, 0.3156, 0.8052], ["Al", 0.5979, 0.0533, 0.5478], ["O", 0.1177, 0.9827, 0.5086], ["O", 0.1125, 0.6056, 0.7799], ["Lu", 0.8379, 0.2972, 0.8455], ["Al", 0.0574, 0.5059, 0.6832], ["O", 0.668, 0.0786, 0.7835], ["Al", 0.8688, 0.5251, 0.8371], ["O", 0.4986, 0.7891, 0.8948], ["Al", 0.7563, 0.7346, 0.8496], ["O", 0.67, 0.5845, 0.6466], ["Al", 0.6214, 0.5051, 0.846], ["O", 0.2063, 0.6461, 0.6115], ["Lu", 0.9243, 0.3265, 0.7527], ["Lu", 0.6071, 0.0211, 0.6383], ["O", 0.6943, 0.9802, 0.5798], ["O", 0.3392, 0.6353, 0.747], ["O", 0.5889, 0.4231, 0.5837], ["Al", 0.3387, 0.5937, 0.6039], ["Al", 0.1365, 0.2311, 0.8696], ["O", 0.2571, 0.0488, 0.767], ["O", 0.7533, 0.3338, 0.7329], ["O", 0.9371, 0.4274, 0.806], ["O", 0.9121, 0.937, 0.5552], ["O", 0.5353, 0.6861, 0.782], ["O", 0.3209, 0.8869, 0.7169], ["Al", 0.1733, 0.7816, 0.603], ["O", 0.7083, 0.5654, 0.7345], ["Lu", 0.3216, 0.4034, 0.9121], ["O", 0.8536, 0.4955, 0.6235], ["O", 0.0934, 0.7727, 0.5566], ["Lu", 0.574, 0.5664, 0.5471], ["O", 0.0083, 0.6337, 0.6649], ["Al", 0.9778, 0.7054, 0.8942], ["O", 0.3574, 0.279, 0.964], ["O", 0.5364, 0.3915, 0.7056], ["O", 0.5003, 0.9689, 0.5256], ["O", 0.1268, 0.0912, 0.8565], ["Lu", 0.055, 0.4685, 0.9144], ["O", 0.7369, 0.4496, 0.8225], ["O", 0.193, 0.4964, 0.8746], ["O", 0.4449, 0.7098, 0.9625], ["O", 0.135, 0.8478, 0.7561], ["Lu", 0.1168, 0.4382, 0.8191], ["O", 0.9621, 0.4684, 0.5533], ["O", 0.8555, 0.4408, 0.8895], ["Al", 0.2345, 0.1979, 0.9563], ["O", 0.1915, 0.5419, 0.5348], ["O", 0.2907, 0.4718, 0.7916], ["O", 0.907, 0.1865, 0.7991], ["O", 0.9461, 0.4416, 0.7048], ["O", 0.6609, 0.7078, 0.5843], ["Al", 0.1422, 0.6671, 0.5194], ["O", 0.9874, 0.5864, 0.8646], ["Al", 0.8508, 0.355, 0.9315], ["Al", 0.5776, 0.1737, 0.8072], ["O", 0.4447, 0.0846, 0.6548], ["Lu", 0.9862, 0.3194, 0.5223], ["Lu", 0.1693, 0.1363, 0.5494], ["O", 0.8238, 0.0169, 0.864], ["O", 0.031, 0.6348, 0.4886], ["O", 0.3192, 0.2802, 0.7388], ["O", 0.6505, 0.6409, 0.8637], ["Al", 0.9289, 0.9054, 0.8693], ["Lu", 0.8718, 0.5641, 0.5113], ["Lu", 0.7858, 0.8239, 0.5643], ["Lu", 0.8349, 0.104, 0.5583], ["O", 0.2956, 0.8565, 0.5991], ["O", 0.0962, 0.2977, 0.7573], ["O", 0.1774, 0.472, 0.7124], ["Al", 0.6252, 0.0276, 0.7357], ["O", 0.4338, 0.5055, 0.5101], ["O", 0.4156, 0.9278, 0.97], ["Lu", 0.9998, 0.7573, 0.7805], ["O", 0.4154, 0.2954, 0.6434], ["Lu", 0.5473, 0.7082, 0.6326], ["Lu", 0.239, 0.3263, 0.6174], ["O", 0.929, 0.4271, 0.4755], ["O", 0.9728, 0.1394, 0.5257], ["Lu", 0.8328, 0.0262, 0.7985], ["O", 0.5112, 0.487, 0.8097], ["Al", 0.421, 0.5939, 0.7911], ["O", 0.8524, 0.7803, 0.8858], ["Al", 0.7477, 0.2409, 0.6916], ["Al", 0.0877, 0.9805, 0.6377], ["Al", 0.5552, 0.3062, 0.8852], ["O", 0.689, 0.1171, 0.5145], ["O", 0.3862, 0.8662, 0.4752], ["O", 0.1263, 0.2007, 0.4859], ["O", 0.2081, 0.2761, 0.8257], ["Al", 0.947, 0.7553, 0.6465], ["O", 0.4856, 0.0599, 0.7376], ["O", 0.972, 0.3622, 0.9587], ["O", 0.4204, 0.3205, 0.8686], ["O", 0.4106, 0.9037, 0.7997], ["O", 0.8453, 0.8445, 0.6618], ["O", 0.6635, 0.1203, 0.6928], ["Lu", 0.1517, 0.9602, 0.9008], ["O", 0.7594, 0.0696, 0.951], ["O", 0.8259, 0.2225, 0.9092], ["O", 0.5922, 0.4453, 0.8925], ["O", 0.6436, 0.2424, 0.8481], ["O", 0.7102, 0.3357, 0.6534], ["O", 0.1626, 0.2636, 0.6717], ["Lu", 0.4615, 0.2312, 0.7096], ["Al", 0.8131, 0.8794, 0.7109], ["Al", 0.3084, 0.4585, 0.532], ["O", 0.672, 0.8922, 0.7243], ["Al", 0.1865, 0.9678, 0.7275], ["O", 0.5463, 0.131, 0.5885], ["O", 0.2805, 0.3278, 0.5143], ["Al", 0.4271, 0.1756, 0.6136], ["O", 0.7429, 0.3501, 0.9657], ["Lu", 0.7021, 0.7174, 0.7631], ["Lu", 0.9976, 0.2566, 0.6393], ["O", 0.8558, 0.0056, 0.7298], ["O", 0.567, 0.2383, 0.9321], ["O", 0.0661, 0.8343, 0.6347], ["O", 0.3921, 0.5611, 0.9038], ["O", 0.3301, 0.458, 0.5861], ["O", 0.4368, 0.6777, 0.5737], ["O", 0.6146, 0.6153, 0.4835], ["Lu", 0.6225, 0.4266, 0.7592], ["Lu", 0.123, 0.1415, 0.79], ["O", 0.2401, 0.0558, 0.9447], ["O", 0.2568, 0.7424, 0.5071], ["O", 0.1152, 0.9994, 0.5864], ["O", 0.027, 0.3242, 0.8671], ["O", 0.6891, 0.8279, 0.8189], ["Al", 0.226, 0.5519, 0.7536], ["Al", 0.3969, 0.0347, 0.7796], ["Lu", 0.2742, 0.6597, 0.88], ["Lu", 0.3557, 0.9343, 0.6584], ["Lu", 0.5449, 0.6206, 0.9189], ["Al", 0.766, 0.6052, 0.6045], ["O", 0.9747, 0.9922, 0.9133], ["O", 0.9433, 0.8955, 0.8156], ["O", 0.6218, 0.5892, 0.9788], ["O", 0.0675, 0.0606, 0.7354], ["Al", 0.1937, 0.3207, 0.7187], ["O", 0.0854, 0.4357, 0.6366], ["Lu", 0.7591, 0.3713, 0.5874], ["O", 0.3573, 0.6889, 0.826], ["Al", 0.6952, 0.2074, 0.953], ["Lu", 0.3815, 0.8249, 0.5414], ["O", 0.1334, 0.1935, 0.9918]]}, "definitions": "The barrier for holes is the channel's valence edge less the insulator's, and that for electrons is the insulator's conduction edge less the channel's. By our own rule, the glass's valence edge passes over one filled level for every 20 anions, which in oxides usually puts it 0.2 to 0.7 eV under the highest, and with nitrogen can put it further. Its conduction edge passes over up to as many empty levels that are spread over fewer than ten atoms.", "run_times": ["r²SCAN and HSE06 on the channel's crystal in our DFT code (8 atoms): 64 s on 16 vCPUs (AMD EPYC).", "melt, quench and vibrations of the glass with PET-MAD, 6 runs (110 atoms): 2,992 to 3,443 s each on 4 vCPUs (AMD EPYC).", "r²SCAN relaxation of the glass in our DFT code, 6 runs (110 atoms): 153 to 963 s each on 16 vCPUs (AMD EPYC, Intel Xeon).", "levels of the glass in our DFT code, once with HSE06 and twice with dielectric-dependent PBE0, 6 runs (110 atoms): 305 to 1,086 s each on 16 vCPUs (AMD EPYC, Intel Xeon).", "melt and quench of the insulator on the channel with PET-MAD, 10 runs (265 atoms): 640 to 1,580 s each on 16 vCPUs (AMD EPYC, Intel Xeon).", "r²SCAN relaxation of the stack in our DFT code, 10 runs (265 atoms): 433 to 1,292 s each on 16 vCPUs (AMD EPYC, Intel Xeon)."]}